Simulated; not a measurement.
{"molecule": "RuBr2(CO)", "what": "How dibromo(carbonyl)ruthenium ionises, takes up an electron and breaks into ions, in the gas", "formula": "CBr2ORu", "ligands": {"CO": "carbonyl"}, "about": "Each species is calculated as one molecule in vacuum, in its lowest form found. Molecules are chosen to fill series, and some have never been made.", "series": ["The ions of MBr2(CO), in the gas", "The ions of Ru(CO)X2, in the gas", "The ions of RuBrₙ(CO), in the gas", "The ions of RuBr2(CO)ₙ, in the gas", "Ions by the loss of Br from MBr2(CO), in the gas", "Ions by the loss of X from Ru(CO)X2, in the gas", "Ions by the loss of Br from RuBr2(CO)ₙ, in the gas", "Ions by the loss of CO from MBr2(CO), in the gas", "Ions by the loss of CO from Ru(CO)X2, in the gas", "Ions by the loss of CO from RuBrₙ(CO), in the gas", "Ions by the loss of CO from RuBr2(CO)ₙ, in the gas"], "method": {"program": "PySCF 2.15.1, with density fitting. Our own code converges most of its orbitals, by direct minimisation, moves the atoms, and does some of its sums in a faster order.", "structures": "Relaxed in ωB97X-D3(BJ) and def2-TZVP (def2-SVP on C and H past 12 atoms), with core potentials beyond Kr, and with diffuse s and p functions for an anion. Differences of its forces gave the harmonic vibrations. Hirshfeld's charges and spins rest on spherical, spin-restricted Hartree–Fock atoms in their ground configurations, with fractional fillings.", "search": "A neutral's shapes, conformers and spins were searched with the learned potential OrbMol-v2, and then with DFT. Each ion was relaxed in its likely spins, first in def2-SVP, from the neutral's structure, from forms that the potential proposed and, with up to 8 atoms, from stretched and bent ones. It's the lowest form that any start reached, even if its bonds changed. Other isomers weren't searched for, and may lie lower.", "energies": "Differences of single points on those structures, with all electrons and scalar relativity (X2C), in x2c-TZVPPall with diffuse s, p and d functions (on H, x2c-TZVPall with a diffuse s). Each electronic state is the lowest found in ωB97X-D3(BJ), and the other methods start from it. Open shells are unrestricted, and so is a singlet where that was found to lower it. The main method is ωB97M-V, whose VV10 term is added after convergence, and B2GP-PLYP is a double hybrid. Each species has the spin that is lowest in ωB97M-V, unless all three other functionals put another lower. PBE0, and r²SCAN more so, tend to spread a hole or an extra electron too widely, which makes such ions too stable. An anion counts only if it holds its electron, in ωB97M-V and at its own structure, since the energy of one that doesn't depends on the basis.", "CCSD(T)": "On BHandHLYP's determinant of the same state, in x2c-QZVPPall with diffuse s to f functions (on H, x2c-TZVPPall with diffuse s and p). The empty orbitals are cut to the natural ones with fillings over about 10⁻⁴, and MP2 adds the rest. The valence is correlated, with the outer core of groups 1 to 12 and the filled d shell of groups 13 and 14. It isn't extrapolated to a complete basis.", "shared_terms": "Every method's value includes the same spin–orbit shift, from two-component X2C with Boettger's screening, in a split-valence basis, with 30% exact and 70% non-collinear Slater exchange, whose spin part is scaled where a transition metal's spin would otherwise change. In tests that scaling itself lowered a state by up to 0.14 eV (2% of an ionisation energy), and which states had it isn't recorded. The shift can also miss much of a degenerate level's lowering, which matters most in small radicals of heavy metals. Adiabatic values and thresholds are for 0 K, with the same unscaled zero-point energies. Vertical ones have none. An affinity is positive where the anion lies below the neutral.", "neutrals_whose_search_was_refined_in_PBE0-D3(BJ)_in_dft": ["RuBr2", "CO"]}, "checks_against_measurements": ["On 24 measured vertical ionisation energies of transition metals' compounds (d⁰ and d¹⁰ halides and oxides, metallocenes and two carbonyls), ωB97M-V is off by a mean of 0.22 eV (2.3%), which passes the limit of 5% that was set beforehand, as do its trends. It had no case like this one, so this counts as unchecked.", "On 23 measured adiabatic ionisation energies of transition metals' compounds (small oxides, carbonyls, Cp compounds and three monofluorides), ωB97M-V is off by a mean of 0.22 eV (2.9%), which passes the limit of 5% that was set beforehand, as do its trends. It had no case like this one, so this counts as unchecked.", "On 36 measured adiabatic electron affinities of transition metals' compounds (mostly oxides and carbonyls, with only two halides), ωB97M-V is off by a mean of 0.20 eV (9.8%), which passes the limit of 12% that was set beforehand, as do its trends. It had no case like this one, so this counts as unchecked.", "On 14 measured vertical detachment energies (two thirds of them of metal halides' closed-shell anions), ωB97M-V is off by a mean of 0.13 eV (2.7%), but that is too few to judge. It gave no value for 1 more. Its mean signed error is -2.0%, and its largest is 0.22 eV. Its differences between related molecules are 17% off, and 5 of the 5 that are clearly not zero have the right sign. The other methods' mean errors are PBE0-D3(BJ) 11.1% on 14, r²SCAN-D4 15.0% on 14, B2GP-PLYP-D3(BJ) 5.4% on 14, CCSD(T) 1.2% on 14.", "On 16 measured thresholds of dissociative ionisation (of halomethanes, three hydrides and three carbonyls), ωB97M-V is off by a mean of 0.25 eV (2.1%), which passes the limit of 3% that was set beforehand, as do its trends. It had no case like this one, so this counts as unchecked.", "Vertical affinities and the other thresholds have no check of their own."], "check_of_the_search": "120 of these molecules, of up to 25 atoms, were drawn at random and calculated again from other starts, with twice the search. Of 63 main-group ones, 59 kept their ionisation energies and adiabatic affinity within 0.05 eV (about 0.5% of an ionisation energy), and in 1 a value changed by over 0.2 eV or only one search found the ion. Of 57 with a transition metal, 54 kept their ionisation energies and adiabatic affinity within 0.05 eV (about 0.5% of an ionisation energy), and in none a value changed by over 0.2 eV or only one search found the ion.", "check_in_a_second_code": "Psi4 1.11 repeated ωB97M-V's single points for 56 small molecules drawn at random, from its own first guess and with no search for the electronic state. Of 99 adiabatic ionisation energies and affinities, 88 agree within 0.02 eV (about 0.2% of an ionisation energy, or 1% of an affinity), and 9 differ by over 0.1 eV. In 8 of those Psi4's total energies are the higher, as they would be if it stopped in a higher state. The median difference is 0.3 meV. ", "doubts": ["Some of these results are doubtful; see the notes after them."], "ionisation": {"vertical_ionisation_energy": {"eV": {"ωB97M-V": 9.33, "PBE0-D3(BJ)": 9.06, "r²SCAN-D4": 8.85, "B2GP-PLYP-D3(BJ)": 9.03, "CCSD(T)": 9.15}, "agreement": "They agree on its sign, and span 0.48 eV (5% of ωB97M-V's).", "of_which_eV": {"spin–orbit": -0.03}}, "adiabatic_ionisation_energy": {"eV": {"ωB97M-V": 9.07, "PBE0-D3(BJ)": 8.9, "r²SCAN-D4": 8.8, "B2GP-PLYP-D3(BJ)": 8.89, "CCSD(T)": 8.99}, "agreement": "They agree on its sign, and span 0.27 eV (3% of ωB97M-V's).", "of_which_eV": {"zero-point": 0.0, "spin–orbit": -0.02}}, "the_ion's_relaxation_from_the_neutral's_structure_in_ωB97M-V_eV": -0.27, "the_orbital_that_is_emptied_in_ωB97M-V": {"percent_on": {"Br 4p": 54, "Ru 4d": 40}, "rms_radius_Å": 2.2, "without_that_electron_it_is_a": "quartet"}}, "attachment": {"vertical_electron_affinity": {"eV": {"ωB97M-V": 3.1, "PBE0-D3(BJ)": 2.96, "r²SCAN-D4": 2.95, "B2GP-PLYP-D3(BJ)": 3.22, "CCSD(T)": 3.19}, "agreement": "They agree on its sign, and span 0.27 eV (9% of ωB97M-V's).", "of_which_eV": {"spin–orbit": -0.01}}, "adiabatic_electron_affinity": {"eV": {"ωB97M-V": 3.23, "PBE0-D3(BJ)": 3.11, "r²SCAN-D4": 3.14, "B2GP-PLYP-D3(BJ)": 3.41, "CCSD(T)": 3.36}, "agreement": "They agree on its sign, and span 0.30 eV (9% of ωB97M-V's).", "of_which_eV": {"zero-point": 0.01, "spin–orbit": -0.01}}, "anion's_vertical_detachment_energy": {"eV": {"ωB97M-V": 3.37, "PBE0-D3(BJ)": 3.2, "r²SCAN-D4": 3.17, "B2GP-PLYP-D3(BJ)": 3.47, "CCSD(T)": 3.43}, "agreement": "They agree on its sign, and span 0.30 eV (9% of ωB97M-V's).", "of_which_eV": {"spin–orbit": -0.01}}, "the_ion's_relaxation_from_the_neutral's_structure_in_ωB97M-V_eV": -0.12, "the_extra_electron's_orbital_in_the_relaxed_anion_in_ωB97M-V": {"percent_on": {"Ru 4d": 81, "Ru 5s": 14}, "rms_radius_Å": 1.3, "without_that_electron_it_is_a": "triplet"}}, "breaking": {"a_threshold_is": "The least energy that an electron has to bring, for two parts at rest in their lowest forms. An ion can appear later than that, since no barrier or rate of breaking is calculated, and attachment happens only at the molecule's resonances, which aren't calculated either. A negative threshold means that the step gives out energy. To break a bond into neutrals or an ion pair, an electron usually has to excite the molecule first, which can take several eV more than the energy given. Only the breaks that are listed were calculated, and another, such as one within a ligand or the loss of H2 or HX, may need less.", "breaks": [{"parts": [{"species": "RuBr(CO)", "name": "bromo(carbonyl)ruthenium", "spins": {"RuBr(CO)": "quartet"}, "notes": ["Its ions weren't calculated here."]}, {"species": "Br", "name": "bromine atom", "spins": {"Br": "doublet", "Br⁺": "triplet", "Br⁻": "singlet"}, "in_ωB97M-V_eV": {"adiabatic ionisation energy": 11.71, "adiabatic electron affinity": 3.23}}], "thresholds": [{"bond dissociation energy at 0 K": "RuBr2(CO) → RuBr(CO) + Br", "eV": {"ωB97M-V": 2.82, "PBE0-D3(BJ)": 2.97, "r²SCAN-D4": 3.2, "B2GP-PLYP-D3(BJ)": 2.91, "CCSD(T)": 2.85}, "agreement": "They agree on its sign, and span 0.38 eV (13% of ωB97M-V's).", "of_which_eV": {"zero-point": -0.05, "spin–orbit": -0.15}}, {"dissociative ionisation": "e⁻ + RuBr2(CO) → RuBr(CO) + Br⁺ + 2 e⁻", "eV": {"ωB97M-V": 14.53, "PBE0-D3(BJ)": 14.72, "r²SCAN-D4": 15.01, "B2GP-PLYP-D3(BJ)": 14.58, "CCSD(T)": 14.52}, "agreement": "They agree on its sign, and span 0.49 eV (3% of ωB97M-V's).", "of_which_eV": {"zero-point": -0.05, "spin–orbit": -0.2}, "dissociation_energy_of_RuBr2(CO)⁺_into_these_in_ωB97M-V_eV": 5.46}, {"dissociative attachment": "e⁻ + RuBr2(CO) → RuBr(CO) + Br⁻", "eV": {"ωB97M-V": -0.41, "PBE0-D3(BJ)": -0.29, "r²SCAN-D4": -0.13, "B2GP-PLYP-D3(BJ)": -0.32, "CCSD(T)": -0.41}, "agreement": "They agree on its sign, and span 0.28 eV (68% of ωB97M-V's).", "of_which_eV": {"zero-point": -0.05, "spin–orbit": 0.01}, "dissociation_energy_of_RuBr2(CO)⁻_into_these_in_ωB97M-V_eV": 2.81}]}, {"parts": [{"species": "RuBr2", "name": "ruthenium dibromide", "spins": {"RuBr2": "quintet", "RuBr2⁺": "quartet", "RuBr2⁻": "quartet"}, "in_ωB97M-V_eV": {"adiabatic ionisation energy": 9.41, "adiabatic electron affinity": 2.9}}, {"species": "CO", "name": "carbon monoxide", "spins": {"CO": "singlet", "CO⁺": "doublet"}, "in_ωB97M-V_eV": {"adiabatic ionisation energy": 14.21}, "notes": ["No form of CO⁻ was found that holds its electron and lies less than 1 eV above CO, in ωB97X-D3(BJ) and without zero-point energy."]}], "thresholds": [{"bond dissociation energy at 0 K": "RuBr2(CO) → RuBr2 + CO", "eV": {"ωB97M-V": 1.22, "PBE0-D3(BJ)": 1.54, "r²SCAN-D4": 1.79, "B2GP-PLYP-D3(BJ)": 1.51, "CCSD(T)": 1.31}, "agreement": "They agree on its sign, and span 0.57 eV (47% of ωB97M-V's).", "of_which_eV": {"zero-point": -0.09, "spin–orbit": -0.01}}, {"dissociative ionisation": "e⁻ + RuBr2(CO) → RuBr2⁺ + CO + 2 e⁻", "eV": {"ωB97M-V": 10.63, "PBE0-D3(BJ)": 10.8, "r²SCAN-D4": 10.83, "B2GP-PLYP-D3(BJ)": 10.72, "CCSD(T)": 10.65}, "agreement": "They agree on its sign, and span 0.20 eV (2% of ωB97M-V's).", "of_which_eV": {"zero-point": -0.08, "spin–orbit": -0.12}, "dissociation_energy_of_RuBr2(CO)⁺_into_these_in_ωB97M-V_eV": 1.56}, {"dissociative ionisation": "e⁻ + RuBr2(CO) → RuBr2 + CO⁺ + 2 e⁻", "eV": {"ωB97M-V": 15.43, "PBE0-D3(BJ)": 15.52, "r²SCAN-D4": 15.63, "B2GP-PLYP-D3(BJ)": 15.53, "CCSD(T)": 15.31}, "agreement": "They agree on its sign, and span 0.32 eV (2% of ωB97M-V's).", "of_which_eV": {"zero-point": -0.09, "spin–orbit": -0.01}, "dissociation_energy_of_RuBr2(CO)⁺_into_these_in_ωB97M-V_eV": 6.36}, {"dissociative attachment": "e⁻ + RuBr2(CO) → RuBr2⁻ + CO", "eV": {"ωB97M-V": -1.68, "PBE0-D3(BJ)": -1.06, "r²SCAN-D4": -0.78, "B2GP-PLYP-D3(BJ)": -1.29, "CCSD(T)": -1.49}, "agreement": "They agree on its sign, and span 0.90 eV (54% of ωB97M-V's).", "of_which_eV": {"zero-point": -0.1, "spin–orbit": -0.02}, "dissociation_energy_of_RuBr2(CO)⁻_into_these_in_ωB97M-V_eV": 1.54}, {"ion pair": "e⁻ + RuBr2(CO) → RuBr2⁻ + CO⁺ + e⁻", "eV": {"ωB97M-V": 12.53, "PBE0-D3(BJ)": 12.92, "r²SCAN-D4": 13.05, "B2GP-PLYP-D3(BJ)": 12.73, "CCSD(T)": 12.51}, "agreement": "They agree on its sign, and span 0.54 eV (4% of ωB97M-V's).", "of_which_eV": {"zero-point": -0.09, "spin–orbit": -0.02}}]}], "notes": ["Some or all of the channels that give an ion of RuBr(CO) are missing here, and they may need much less than those given."]}, "structures": [{"species": "RuBr2(CO)", "spin": "triplet", "⟨S²⟩_in_ωB97M-V": 2.01, "spins_relaxed": ["singlet", "triplet", "quintet"], "electronic_energies_of_other_low_spins_over_this_one_eV": {"singlet": {"ωB97M-V": 0.26, "PBE0-D3(BJ)": 0.26, "r²SCAN-D4": 0.15, "B2GP-PLYP-D3(BJ)": 0.27, "note": "This is a mixture of spins (⟨S²⟩ is 0.78 in ωB97M-V), so the pure singlet's gap may differ much."}}, "starts_relaxed": {"by the learned potential": 102, "by DFT": 16}, "in_ωB97X-D3(BJ)": {"parts": [{"part": "Ru", "count": 1, "Hirshfeld_charge_e": 0.47, "Hirshfeld_spin": 1.76}, {"part": "Br", "count": 2, "distances_Å": {"Ru–Br": 2.38}, "Hirshfeld_charge_e": -0.23, "Hirshfeld_spin": 0.13}, {"part": "CO", "count": 1, "distances_Å": {"Ru–C": 1.814}, "Hirshfeld_charge_e": 0.0, "Hirshfeld_spin": -0.03}], "angles_degrees": {"Br–Ru–Br": [166], "Br–Ru–C": [97]}, "zero_point_energy_eV": 0.271, "harmonic_wavenumbers_cm⁻¹": "39 73 88 234 330 423 483 542 2167", "atoms_Å": "Ru 0.000 0.000 0.000; Br -0.037 -2.278 -0.688; Br -0.205 2.069 1.157; C 0.786 0.666 -1.493; O 1.278 1.085 -2.427"}}, {"species": "RuBr2(CO)⁺", "spin": "quartet", "⟨S²⟩_in_ωB97M-V": 3.77, "spins_relaxed": ["doublet", "quartet", "sextet"], "electronic_energies_of_other_low_spins_over_this_one_eV": {"doublet": {"ωB97M-V": 0.05, "PBE0-D3(BJ)": 0.16, "r²SCAN-D4": 0.14, "B2GP-PLYP-D3(BJ)": -0.06}}, "starts_relaxed": {"by the learned potential": 54, "by DFT": 16}, "in_ωB97X-D3(BJ)": {"parts": [{"part": "Ru", "count": 1, "Hirshfeld_charge_e": 0.64, "Hirshfeld_spin": 2.11}, {"part": "Br", "count": 2, "distances_Å": {"Ru–Br": 2.297}, "Hirshfeld_charge_e": 0.07, "Hirshfeld_spin": 0.44}, {"part": "CO", "count": 1, "distances_Å": {"Ru–C": 1.919}, "Hirshfeld_charge_e": 0.21, "Hirshfeld_spin": 0.02}], "angles_degrees": {"Br–Ru–Br": [171], "Br–Ru–C": [94]}, "zero_point_energy_eV": 0.273, "harmonic_wavenumbers_cm⁻¹": "47 68 79 269 381 384 433 449 2301", "atoms_Å": "Ru 0.000 0.000 0.000; Br 0.063 -2.142 -0.829; Br -0.212 1.995 1.119; C 0.797 0.786 -1.559; O 1.261 1.245 -2.467"}}, {"species": "RuBr2(CO)⁻", "spin": "doublet", "⟨S²⟩_in_ωB97M-V": 0.76, "spins_relaxed": ["doublet", "quartet"], "starts_relaxed": {"by the learned potential": 22, "by DFT": 12}, "in_ωB97X-D3(BJ)": {"parts": [{"part": "Ru", "count": 1, "Hirshfeld_charge_e": 0.1, "Hirshfeld_spin": 0.94}, {"part": "Br", "count": 2, "distances_Å": {"Ru–Br": 2.436}, "Hirshfeld_charge_e": -0.41, "Hirshfeld_spin": 0.06}, {"part": "CO", "count": 1, "distances_Å": {"Ru–C": 1.755}, "Hirshfeld_charge_e": -0.27, "Hirshfeld_spin": -0.05}], "angles_degrees": {"Br–Ru–Br": [161], "Br–Ru–C": [99]}, "zero_point_energy_eV": 0.265, "harmonic_wavenumbers_cm⁻¹": "65 70 80 197 278 459 512 615 1996", "atoms_Å": "Ru 0.000 0.000 0.000; Br -0.045 -2.339 -0.680; Br -0.356 2.031 1.298; C 0.850 0.684 -1.374; O 1.411 1.139 -2.286"}}], "notes_on_the_results": {"doubts": ["The methods disagree on the spin of RuBr2(CO)⁺: the doublet is lower in B2GP-PLYP-D3(BJ), by up to 0.06 eV. The relaxed RuBr2(CO)⁺ is taken as the quartet in every method.", "The doublet of RuBr(CO) lies too close to its quartet to be sure of its spin.", "The methods disagree on the spin of RuBr2⁺: the sextet is lower in r²SCAN-D4, by up to 0.02 eV. The relaxed RuBr2⁺ is taken as the quartet in every method."]}, "run_times": ["search over shapes, conformers and spins, with the learned potential OrbMol-v2, 2 runs (4 to 5 atoms): 20 to 36 s each on 4 vCPUs (Intel Xeon).", "ωB97X-D3(BJ) relaxations of a neutral species, with its vibrations, and its single points in four functionals and with spin–orbit coupling, and its ions at that structure, its Hartree–Fock orbitals and its dipole in small fields, in PySCF (5 atoms): 2,076 s on 8 vCPUs (AMD EPYC).", "CCSD(T) in a quadruple-zeta basis, in PySCF, 7 runs (4 to 5 atoms): 220 to 2,106 s each on 16 vCPUs (AMD EPYC, Intel Xeon).", "search over the ions' shapes, conformers and spins, with the learned potential OrbMol-v2, 2 runs (3 to 5 atoms): 19 to 30 s each on 4 vCPUs (Intel Xeon).", "ωB97X-D3(BJ) relaxations of a cation, with its vibrations, and its single points in four functionals and with spin–orbit coupling, in PySCF (5 atoms): 1,504 s on 8 vCPUs (AMD EPYC).", "ωB97X-D3(BJ) relaxations of an anion, with its vibrations, and its single points in four functionals and with spin–orbit coupling, in PySCF (5 atoms): 2,108 s on 8 vCPUs (AMD EPYC).", "ωB97X-D3(BJ) relaxations of a neutral species, with its vibrations, and its single points in four functionals and with spin–orbit coupling, in PySCF (4 atoms): 718 s on 4 vCPUs (Intel Xeon).", "ωB97X-D3(BJ) relaxations of a neutral species, with its vibrations, and its single points in four functionals and with spin–orbit coupling, and its ions at that structure, its Hartree–Fock orbitals and its dipole in small fields, in PySCF, 3 runs (1 to 3 atoms): 18 to 1,084 s each on 4 vCPUs (AMD EPYC).", "CCSD(T) in a quadruple-zeta basis, in PySCF, 5 runs (1 to 2 atoms): 7 to 16 s each on 4 vCPUs (AMD EPYC).", "ωB97X-D3(BJ) relaxations of a cation, with its vibrations, and its single points in four functionals and with spin–orbit coupling, in PySCF, 3 runs (1 to 3 atoms): 17 to 1,507 s each on 4 vCPUs (AMD EPYC).", "ωB97X-D3(BJ) relaxations of an anion, with its vibrations, and its single points in four functionals and with spin–orbit coupling, in PySCF, 2 runs (1 to 3 atoms): 22 to 740 s each on 4 vCPUs (AMD EPYC, Intel Xeon).", "CCSD(T) in a quadruple-zeta basis, in PySCF, 6 runs (3 atoms): 349 to 814 s each on 8 vCPUs (AMD EPYC).", "ωB97X-D3(BJ) relaxations of an anion, in PySCF (2 atoms): 14 s on 4 vCPUs (AMD EPYC)."]}